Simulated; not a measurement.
{"formula": "Tb5CoSb2", "space_group": "Pnma", "property": "a calculation that gave no result", "of": {"calculation": "a Mössbauer calculation", "settings": {"element": "Sb"}}, "method": {"name": "a Mössbauer calculation, for the crystal as relaxed in r²SCAN+rVV10", "program": "our DFT code"}, "notes": ["The remaining notes are on the crystal's structure and ground state.", "Tb is calculated as trivalent, with its 4f electrons held in the core, so their moment and levels are left out. Its PAW file is pslibrary's, regenerated with an added f projector that was set by agreement with VASP.", "r²SCAN+rVV10 can give a metal moments that are too large, or that the real one lacks, and can choose the wrong order."], "structure": {"cell": {"a": 12.129, "b": 8.737, "c": 7.872}, "sites": [["Tb", "4c", 0.0021, 0.25, 0.0447], ["Tb", "4c", 0.1956, 0.25, 0.6249], ["Tb", "4c", 0.2964, 0.25, 0.1549], ["Tb", "8d", 0.0645, 0.535, 0.3208], ["Co", "4c", 0.0106, 0.25, 0.4346], ["Sb", "8d", 0.1729, 0.0075, 0.9288]], "relaxed_in": "r²SCAN+rVV10", "starting_structure": "a calculated one from the Materials Project"}, "ground_state": {"method": "r²SCAN+rVV10", "program": "our DFT code", "energy_above_hull_meV_per_atom": 0, "magnetic_order_without_4f_moments": "antiferromagnetic"}, "notes_on_the_results": {"notes": ["The electrons settled in another state when they were calculated again."]}, "run_times": {"this_calculation": ["Our DFT code, r²SCAN+rVV10 single point with electric field gradients (32 atoms, 72 k-points, spin-polarised): 9.1 min on 32 vCPUs (AMD EPYC).", "Our DFT code, r²SCAN+rVV10 single point with electric field gradients, 2 runs (32 atoms, 72 k-points, spin-polarised): 14 to 16 min each on 16 vCPUs (AMD EPYC).", "Together these used 13 vCPU-hours."]}}